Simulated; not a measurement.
{"formula": "La2CuCoO6", "space_group": "P2_1/c", "property": "electric field gradients and quadrupole couplings", "method": {"name": "r²SCAN+U (U = 3 eV on Cu and 2.3 eV on Co)", "program": "dft", "known_error": "In our tests on 74 crystals, none a known magnet or with a U, 83 quadrupole couplings lay typically 10% from the measured ones, but small ones can be far off, and in four salts with nearly degenerate d orbitals Fe's Mössbauer splittings were mostly 1.6 to 3 times too large."}, "notes": ["The gradients are for atoms at rest. Vzz is the tensor's principal value of largest size. A coupling is the size of eQVzz/h, for the isotope's tabulated quadrupole moment Q (Stone, IAEA, INDC(NDS)-0833, 2021). A site's number counts its element's sites in the structure's order.", "The gradients are those of the magnetic state, whose order, uneven filling of the orbitals or slight distortion can give a site a gradient or an asymmetry that the structure's symmetry forbids. Where it makes a site's atoms differ, the largest is given. An NQR line leaves out the hyperfine field of that order, which would split it.", "The remaining notes are on the crystal's structure and ground state.", "In our tests on ten oxides and oxychlorides of divalent Cu, the gap in r²SCAN with a U missed measured ones by 0.4 eV on average, and was from 1.0 too narrow to 0.4 too wide.", "r²SCAN+U can choose the wrong magnetic order, or give one to a crystal that really has none.", "Where Cu is beyond divalent, the gap and the moments can be false: r²SCAN with a U gave both to LaCuO₃, whose films are paramagnetic metals (Wang et al., arXiv:2504.07369, 2025)."], "caution": "The crystal's structure or ground state is in some doubt; see the notes after the results.", "values": {"sites": {"La": {"Vzz_1e21_V_per_m2": -9.21, "asymmetry": 0.13, "isotope": "139La", "quadrupole_coupling_size_MHz": 45.9, "highest_NQR_line_MHz": 9.82}, "Cu": {"Vzz_1e21_V_per_m2": -1.29, "asymmetry": 0.26, "Vzz_axis": "towards a neighbouring O", "isotope": "63Cu", "quadrupole_coupling_size_MHz": 6.87, "highest_NQR_line_MHz": 3.48}, "Co": {"Vzz_1e21_V_per_m2": 19.7, "asymmetry": 0.32, "isotope": "59Co", "quadrupole_coupling_size_MHz": 200, "highest_NQR_line_MHz": 42.5}, "O1": {"Vzz_1e21_V_per_m2": 8.87, "asymmetry": 0.09, "isotope": "17O", "quadrupole_coupling_size_MHz": 5.49, "highest_NQR_line_MHz": 1.65}, "O2": {"Vzz_1e21_V_per_m2": 8.89, "asymmetry": 0.11, "isotope": "17O", "quadrupole_coupling_size_MHz": 5.5, "highest_NQR_line_MHz": 1.65}, "O3": {"Vzz_1e21_V_per_m2": 9.18, "asymmetry": 0.08, "isotope": "17O", "quadrupole_coupling_size_MHz": 5.68, "highest_NQR_line_MHz": 1.7}}}, "structure": {"cell": {"a": 5.531, "b": 5.467, "c": 9.547, "beta": 125.83}, "sites": [["La", "4e", 0.2537, 0.0233, 0.7489], ["Cu", "2a", 0, 0, 0], ["Co", "2d", 0.5, 0, 0.5], ["O", "4e", 0.1855, 0.0036, 0.2517], ["O", "4e", 0.2623, 0.7262, 0.0361], ["O", "4e", 0.3124, 0.2304, 0.0368]], "relaxed_in": "r²SCAN+U (U = 3 eV on Cu and 2.3 eV on Co)", "starting_structure": "a calculated one from the Alexandria database"}, "ground_state": {"method": "r²SCAN+U", "program": "dft", "energy_above_hull_meV_per_atom": 4, "magnetic_order": "ferrimagnetic", "kind_of_order_is_decided_in_this_method": false}, "notes_on_the_results": {"notes": ["By Löwdin's projections, Cu's d orbitals hold 9.12 electrons, and dxy + dx²−y² − (dxz + dyz)/2 − dz² is 0.00, with z along the axis of Vzz. These counts move charge from anions to cations, so they compare only between sites with like neighbours, and to about 0.03 electron. A positive imbalance makes Vzz more positive, but uneven p orbitals, which aren't counted, often outweigh it.", "The remaining notes are on the crystal's structure and ground state.", "The electrons with a U may settle in several states, and this is the lowest that a search found in this cell.", "In r²SCAN+U, a start with all its Co switched from high to low spin relaxes to about 91 meV per switched Co above the ground state. A start with 1 of a cell's 2 Co atoms switched from high to low spin relaxes to about 64 meV per switched Co above the ground state. Any remaining spins were started in one order, so each figure includes whatever that costs against their best order. The balance between spin states depends strongly on the U, so the real crystal may be in another.", "A state with lower spins lies too close for these few starts to rule it out, so the kind of order isn't decided.", "Its competing phases had fewer starts in their searches, so one with Co may have a lower state too, which would raise the energy above the hull."]}, "run_times": {"this_property": ["r²SCAN+U single point with electric field gradients (20 atoms, 160 k-points, spin-polarised): 80 s on 16 vCPUs (Intel Xeon).", "r²SCAN+U single point (20 atoms, 160 k-points, spin-polarised): 98 s on 16 vCPUs (Intel Xeon).", "Together these used 47 vCPU-minutes."]}}